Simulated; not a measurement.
{"formula": "PtIrTe3", "space_group": "R-3m", "property": "relaxed structure and formation energy", "method": {"name": "r²SCAN+rVV10", "program": "our DFT code", "known_error": "On layered crystals in our tests, it missed measured formation enthalpies by 0.08 eV per atom and volumes by 1.9% on average. Its competing phases and elements may have used any of our builds. Put on one zero, their energies agreed within 0.13 meV per atom in nine of ten, but about one magnetic run in fifty ended in another state."}, "notes": ["A learned potential took the relaxation's first steps, and DFT finished it. No distortion of lower symmetry was looked for, except any that an order of spins or orbitals brings, so the crystal may be unstable against one.", "The values with spin–orbit coupling rest on a further run, with no atom moved. All the others leave it out. In our tests on six compounds, our DFT code and VASP differed by 0.01 eV per atom on average in the coupling's effect on the formation energy.", "The hull is built from a list of measured and predicted phases of these elements, in the same method. Most of those were relaxed by a learned potential and then loosely by DFT, which in a few left the potential's cell as it was.", "In our tests the cohesive energies of 22 transition metals missed by 0.4 eV per atom on average, and a compound carries its elements' errors in proportion.", "The states at the Fermi level are averaged over about 0.1 eV.", "A label such as Te1 counts that element's sites, in the structure's order.", "The formation energy is relative to fcc Pt, fcc Ir and trigonal Te.", "Our list of phases has no other structure of this formula, so none was compared."], "values": {"formation_energy_eV_per_atom": -0.328, "energy_above_hull_meV_per_atom": 50, "cohesive_energy_eV_per_atom": 4.57, "band_gap_eV": 0.0, "states_at_fermi_level_per_eV_per_atom": 0.53, "unenhanced_sommerfeld_coefficient_mJ_per_K2_per_mol_of_atoms": 1.25, "density_g_per_cm3": 10.78, "volume_Å3_per_atom": 23.74, "magnetic_order": "none", "formation_energy_with_spin_orbit_eV_per_atom": -0.316, "band_gap_with_spin_orbit_eV": 0.0, "states_at_fermi_level_with_spin_orbit_per_eV_per_atom": 0.47, "dimensions_of_bonding": 2, "is_polar": false, "nearest_neighbours_Å": {"Pt–Te": 2.6, "Ir–Te": 2.65}, "neighbours": {"Pt": "3 Te at 2.60 Å and 3 Pt at 2.72 Å", "Ir": "6 Te (3 at 2.65 and 3 at 2.66 Å) [IrTe₆ octahedron, angles 84 to 97°]", "Te1": "3 Ir at 2.65 Å", "Te2": "3 Ir at 2.66 Å", "Te3": "3 Pt at 2.60 Å"}, "shortest_distances_of_other_pairs_Å": {"Ir–Ir": 3.96}, "lowest_mixture_of_other_formulas": [{"formula": "Pt2IrTe6", "space_group": "P-31m", "share_of_atoms": 0.9, "formation_energy_eV_per_atom": -0.42, "structure_is_by_analogy": true}, {"formula": "Ir", "share_of_atoms": 0.1}], "energy_above_that_mixture_meV_per_atom": 50}, "structure": {"cell": {"a": 3.957, "c": 52.518}, "sites": [["Pt", "6c", 0, 0, 0.1527], ["Ir", "6c", 0, 0, 0.0514], ["Te", "6c", 0, 0, 0.2564], ["Te", "6c", 0, 0, 0.3586], ["Te", "6c", 0, 0, 0.4623]], "relaxed_in": "r²SCAN+rVV10", "before_relaxation": {"source": "a calculated one, made by putting other elements into a structure from the Materials Project or the Crystallography Open Database and relaxing it with the learned potential PET-OMat", "space_group": "R-3m", "cell": {"a": 4.011, "c": 53.125}, "sites": [["Pt", "6c", 0, 0, 0.1528], ["Ir", "6c", 0, 0, 0.0514], ["Te", "6c", 0, 0, 0.2567], ["Te", "6c", 0, 0, 0.3595], ["Te", "6c", 0, 0, 0.4628]]}}, "notes_on_the_results": {"notes": ["Through its 3 Te, Pt shares corners with 6 Pt (Pt–Te–Pt 99°). Through its 6 Te, Ir shares edges with 6 Ir.", "The strongest bonds, judged by their lengths, form layers, and the shortest contact between those is Te–Te at 3.51 Å.", "No lower state came from starting with parallel or opposed spins."]}, "run_times": {"relaxation_and_ground_state": ["Our DFT code, r²SCAN+rVV10 single point, 12 runs: from 7 s (10 atoms, 196 k-points, light settings) to 95 s (20 atoms, 100 k-points, spin-polarised, light settings) on 4 vCPUs, summing to 6.5 min.", "Our DFT code, r²SCAN+rVV10 relaxation, 2 runs (10 atoms): 49 s (400 k-points, 5 steps) and 55 s (196 k-points, 7 steps) on 4 vCPUs (Intel Xeon).", "Our DFT code, r²SCAN+rVV10 single point with band energies (10 atoms, 200 k-points, bands at 148 k-points): 58 s on 4 vCPUs (Intel Xeon Platinum 8488C).", "Our DFT code, r²SCAN+rVV10 single point with density of states (10 atoms, 100 k-points, 800-point k-mesh for the density of states): 23 s on 4 vCPUs (AMD EPYC).", "Our DFT code, r²SCAN+rVV10+SOC single point with density of states (10 atoms, 100 k-points, 800-point k-mesh for the density of states): 69 s on 4 vCPUs (AMD EPYC).", "Together these used 43 vCPU-minutes."]}}